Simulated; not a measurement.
{"formula": "Ni3Pt2Au", "space_group": "P4/mmm", "property": "magnetic moments under pressure", "method": {"name": "r²SCAN, from cells of slightly less and more volume with the shape and atoms relaxed, at 0 K", "program": "dft", "known_error": "In our tests of r²SCAN on three strongly magnetic metals, the net moment's fall with pressure was within 12% of the measured one in two of them, but three times too small in YFe₂, and in 29 crystals whose d ln m/d ln V was 1 or more, another meta-GGA found no magnetic order in half, and typically differed by a factor of two in the rest."}, "notes": ["The values leave out spin–orbit coupling.", "The remaining notes are on the crystal's structure and ground state.", "r²SCAN can give a metal moments that are too large, or that the real one lacks, and can choose the wrong order."], "caution": "Some of these results are doubtful; see the notes after them.", "structure": {"cell": {"a": 2.735, "c": 10.766}, "sites": [["Ni", "1a", 0, 0, 0], ["Ni", "2g", 0, 0, 0.3255], ["Pt", "2h", 0.5, 0.5, 0.164], ["Au", "1d", 0.5, 0.5, 0.5]], "relaxed_in": "r²SCAN", "starting_structure": "a calculated one from the Alexandria database"}, "values": {"log_moment_slope_with_log_volume": 1.49, "hydrostatic_bulk_modulus_GPa": 205}, "ground_state": {"method": "r²SCAN", "program": "dft", "energy_above_hull_meV_per_atom": 52, "magnetic_order": "ferromagnetic"}, "notes_on_the_results": {"notes": ["With 2% less and more volume (steps of 0.02 in ln V), and the shape and atoms relaxed, in the same magnetic order, the pressure changes by +4.33 and −3.88 GPa, which is a bulk modulus of 205 GPa. Each 1% of volume changes a by 0.26% and c by 0.48%.", "The integral of the spin density's size, which is 0.63 μB per atom, changes by −2.99% when squeezed and by +2.95% when stretched, so d ln m/d ln V is 1.49. The net moment changes by −0.096 and +0.096 μB per formula unit.", "Its elastic constants didn't settle whether the structure is mechanically stable, and these results are for it with its symmetry kept."]}, "run_times": {"this_property": ["r²SCAN relaxation in a fixed cell, 7 runs (6 atoms, 1,014 k-points, spin-polarised): from 8 s to 25 s (both of those: 1 step) on 16 vCPUs, summing to 2.1 min."]}}